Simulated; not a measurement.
{"formula": "Li8Hg2In", "space_group": "R-3m", "property": "Bader charges", "method": {"name": "r²SCAN, with Bader's analysis of the density", "program": "our DFT code", "known_error": "In our tests on over 100 crystals, our DFT code's and VASP's mean charges of an element differed by 0.01 e in the median, and by about 0.3 e at most, in perchlorates, where our DFT code's match a calculation with all the electrons."}, "notes": ["A Bader charge is not an oxidation state: in a salt it's usually smaller, and in an alloy it also counts how the atoms share the space.", "Our own script averages the atoms' charges, and gives any maximum of the density on a bond between two like atoms of a non-metal or metalloid to those atoms.", "Electrons between the atoms, as in an electride, count as an atom's unless the density has a maximum there.", "The values leave out spin–orbit coupling."], "structure": {"cell": {"a": 4.624, "c": 31.665}, "sites": [["Li", "6c", 0, 0, 0.0913], ["Li", "6c", 0, 0, 0.1832], ["Li", "6c", 0, 0, 0.2763], ["Li", "6c", 0, 0, 0.3656], ["Hg", "6c", 0, 0, 0.4528], ["In", "3a", 0, 0, 0]], "relaxed_in": "r²SCAN", "starting_structure": "a calculated one from the Open Quantum Materials Database"}, "values": {"mean_charges_e": {"Li": 0.85, "Hg": -2.05, "In": -2.66}, "mean_basin_volumes_Å3": {"Li": 4.0, "Hg": 51.4, "In": 60.3}}, "ground_state": {"method": "r²SCAN", "program": "our DFT code", "energy_above_hull_meV_per_atom": 13, "magnetic_order": "none"}, "run_times": {"this_property": ["Our DFT code, r²SCAN single point with Bader charges (11 atoms, 578 k-points): 25 s on 4 vCPUs (Intel Xeon)."]}}